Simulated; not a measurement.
{"formula": "Ti4VRu5", "space_group": "P4/mmm", "property": "electric field gradients and quadrupole couplings", "method": {"name": "r²SCAN", "program": "dft", "known_error": "In our tests on 74 crystals, none a known magnet or with a U, 83 quadrupole couplings lay typically 10% from the measured ones, but small ones can be far off, and in four salts with nearly degenerate d orbitals Fe's Mössbauer splittings were mostly 1.6 to 3 times too large."}, "notes": ["The gradients are for atoms at rest. Vzz is the tensor's principal value of largest size. A coupling is the size of eQVzz/h, for the isotope's tabulated quadrupole moment Q (Stone, IAEA, INDC(NDS)-0833, 2021). A site's number counts its element's sites in the structure's order.", "The gradients are those of the magnetic state, whose order, uneven filling of the orbitals or slight distortion can give a site a gradient or an asymmetry that the structure's symmetry forbids. Where it makes a site's atoms differ, the largest is given. An NQR line leaves out the hyperfine field of that order, which would split it."], "caution": "Some of these results are doubtful; see the notes after them.", "structure": {"cell": {"a": 3.053, "c": 15.236}, "sites": [["Ti", "2g", 0, 0, 0.1978], ["Ti", "2g", 0, 0, 0.3993], ["V", "1a", 0, 0, 0], ["Ru", "1d", 0.5, 0.5, 0.5], ["Ru", "2h", 0.5, 0.5, 0.0972], ["Ru", "2h", 0.5, 0.5, 0.2981]], "relaxed_in": "r²SCAN", "starting_structure": "a calculated one from the Alexandria database"}, "values": {"sites": {"Ti1": {"Vzz_1e21_V_per_m2": -0.03}, "Ti2": {"Vzz_1e21_V_per_m2": -0.01}, "V": {"Vzz_1e21_V_per_m2": -1.76, "asymmetry": 0.37, "Vzz_axis": "along c", "isotope": "51V", "quadrupole_coupling_size_MHz": 2.21, "highest_NQR_line_MHz": 0.468}, "Ru1": {"Vzz_1e21_V_per_m2": 1.05, "asymmetry": 0.0, "isotope": "101Ru", "quadrupole_coupling_size_MHz": 11.7, "highest_NQR_line_MHz": 3.52}, "Ru2": {"Vzz_1e21_V_per_m2": -2.14, "asymmetry": 0.11, "isotope": "101Ru", "quadrupole_coupling_size_MHz": 23.8, "highest_NQR_line_MHz": 7.11}, "Ru3": {"Vzz_1e21_V_per_m2": 1.33, "asymmetry": 0.05, "isotope": "101Ru", "quadrupole_coupling_size_MHz": 14.8, "highest_NQR_line_MHz": 4.44}}}, "ground_state": {"method": "r²SCAN", "program": "dft", "energy_above_hull_meV_per_atom": 12, "magnetic_order": "antiferromagnetic"}, "notes_on_the_results": {"notes": ["At V, a coarser mesh of k-points changes the gradient by 7%.", "By Löwdin's projections, V's d orbitals hold 3.78 electrons, and dxy + dx²−y² − (dxz + dyz)/2 − dz² is −0.10, with z along the axis of Vzz. These counts move charge from anions to cations, so they compare only between sites with like neighbours, and to about 0.03 electron. A positive imbalance makes Vzz more positive, but uneven p orbitals, which aren't counted, often outweigh it.", "At Ti1, Ti2, Ru1, Ru2 and Ru3, a coarser mesh of k-points may change the gradient by up to a quarter, or by 0.04 × 10²¹ V/m² where it is small.", "At Ti1 the asymmetry comes out as 0.56, and 49Ti's coupling and highest NQR line as 0.176 and 0.037 MHz. Only Vzz is given as a value, and it shows only that the gradient is near zero, since in a metal so small a one may be mostly the k-mesh's noise.", "At Ti2 the asymmetry comes out as 0.69, and 49Ti's coupling and highest NQR line as 0.087 and 0.018 MHz. Only Vzz is given as a value, and it shows only that the gradient is near zero, since in a metal so small a one may be mostly the k-mesh's noise.", "The remaining notes are on the crystal's structure and ground state.", "DFT often gives a metal weak moments that the real one lacks, so this one's may not be real."]}, "run_times": {"this_property": ["r²SCAN single point with electric field gradients, 2 runs (20 atoms, spin-polarised): 2.0 min (320 k-points) and 4.1 min (816 k-points) on 16 vCPUs (AMD EPYC).", "r²SCAN single point (20 atoms, 392 k-points, spin-polarised): 3.3 min on 16 vCPUs (AMD EPYC).", "Together these used 2.5 vCPU-hours."]}}